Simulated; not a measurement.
{"step": "CH3NH2* → CH3NH* + H*", "face": "C49-TiSi₂(021)", "about": "Part of a network of reactions for the thermal atomic layer deposition of TiSi2 on itself. The slab was cut from the crystal at rev-vdW-DF2's lattice (a = 3.537, b = 13.585, c = 3.572 Å), and is 8.6 Å thick, with its lowest 56% of atoms held and Si outermost. In rev-vdW-DF2 it had the lowest surface energy, by only 0.1%, of 34 endings of 9 low-index faces that aren't polar, each in its smallest cell, at chemical potentials midway between those of the film's equilibria with its two neighbouring solids. In rev-vdW-DF2's tests of this slab with Cl, CO and an adatom, a finer k-mesh than the energies' moved an energy of adsorption by up to 0.010 eV (0.7%), a wider cell (where the site was the same) by 0.01 eV (0.8%), and more held layers by 0.04 eV (3.3%), where the percentages are of those energies' mean size. By rev-vdW-DF2's static energies this ending would take up more Si even at the film's Si-poor limit, so a lone fragment here binds to a face that would probably be partly covered. The solid TiSi2 of a cycle's reactions is the usual form, against which this one's static energy is -0.015 eV an atom in rev-vdW-DF2. The film is taken to be this form of the crystal, though it may grow in another, or be amorphous.", "method": "Plane-wave PAW DFT in our DFT code. rev-vdW-DF2 made the structures and vibrations, from starts that learned potentials proposed, and r²SCAN+rVV10, optB88-vdW and RPBE are single points on those structures. optB88-vdW is close kin to rev-vdW-DF2, so their agreement shows little, and RPBE has no dispersion, so it binds large fragments too weakly. A star marks what is adsorbed. Each fragment is alone in its cell on a clean face, where a film that grows is crowded and rough. Energies are electronic, with no zero-point energy unless they say so. The slab is Ti30Si60, with its lowest 50 atoms held, in a cell of 1.36 nm² by 25 Å, with a dipole correction. Its k-mesh is 2×2 shifted for structures and 3×3 for energies, which are extrapolated from a Gaussian smearing of 0.2 eV. Each energy had a search for lower electronic states. rev-vdW-DF2's also tested for a magnet, and the other methods have spin only where it found one. Wavenumbers are with the slab held still, so by the reduced mass the stretch of a bond to one of its atoms is too low, by up to about half where that atom is much the lighter. Reactants and products are each at their lowest found, and apart, from runs that aren't among those timed here. Free molecules and solids were relaxed in rev-vdW-DF2 too, in cells and meshes of their own, and each method has one cutoff for them and the slab. Atoms count as bonded within 1.22 times the sum of their covalent radii plus 0.1 Å, and hollows of different stacking aren't told apart.", "search": "The learned potential PET-MAD began 18 scans and 40 guesses with the bonds half made, and refined the lowest, which it also tried at 24 other places. Another learned potential climbed from 32 copies of the lowest tops. DFT tried 3 of the lowest paths, and a lower one may exist. Moves between sites and conformers are taken to be faster than the step. One calculator jumped between all these structures, which is the likely cause of any warning on its trajectory's energy.", "known_errors": ["Against 15 barriers of small molecules on Ru, Rh, Ir and NiAl, derived from measurements (three are those of functionals that match molecular beams, one of them RPBE), the mean absolute error was 0.41 eV (46% of the mean size) in rev-vdW-DF2, 0.50 (55%) in r²SCAN+rVV10, 0.35 (39%) in optB88-vdW and 0.16 (18%) in RPBE. On average rev-vdW-DF2 put the 7 from the gas 0.56 eV (77%) too low, the 5 splittings on the surface 0.29 eV (31%) too low and the 3 recombinations 0.28 eV (22%) too high. In rev-vdW-DF2, 29 differences between them of over 0.2 eV (0.87 on average) were 58% off, and 86% had the right sign. So rev-vdW-DF2 missed our pass mark (0.2 eV and 25%, with differences under 50% off and 85% right in sign). RPBE met it. Trends between faces are barely tested. No measured case had a halogen, a precursor or a large ligand, or was on Mo or a silicide.", "A random 162 steps were searched again on PET-MAD alone, about three times as hard and from another seed. In rev-vdW-DF2 its top was over 0.1 eV lower (about 14% of a typical barrier) in 24, and that much higher in 11. Only 10 of the lower ones were converged saddles that lead to the products, and those were at most 0.5 eV lower.", "As a test of the program alone, VASP made r²SCAN+rVV10 single points on the same structures for 1099 steps of smaller fragments without spin. Its barriers differed from our DFT code's by a mean 0.004 eV (0.6% of their mean size), and by at most 0.03."], "outcome": "The top is a saddle that was converged on DFT's forces, with a negative curvature along its mode. DFT relaxations from its two sides gave the structures before and after it. Those could stop at 0.05 eV/Å, so either may be a shelf and no true minimum.", "top_above_the_reactants_eV": {"rev-vdW-DF2": 0.58, "r²SCAN+rVV10": 0.61, "optB88-vdW": 0.63, "RPBE": 0.91, "range": "0.33 eV, 48% of their mean size (0.05 eV without RPBE)"}, "top_above_the_free_molecule_eV": {"rev-vdW-DF2": -0.43, "r²SCAN+rVV10": -0.51, "optB88-vdW": -0.37, "RPBE": 0.39, "range": "0.90 eV, 212% of their mean size (0.14 eV without RPBE)", "signs": "differ, but only by RPBE's"}, "reaction_energy_eV": {"rev-vdW-DF2": -0.94, "r²SCAN+rVV10": -1.03, "optB88-vdW": -0.94, "RPBE": -0.59, "range": "0.44 eV, 50% of their mean size (0.09 eV without RPBE)", "signs": "agree"}, "rates": {"about": "By transition-state theory, at kT/h over the highest in free energy of the top and the two sides, with no tunnelling, diffusion or count of equivalent paths. Where two fragments meet, a constant is per site, and is to be multiplied by both coverages. The adsorbate's atoms vibrate harmonically on a rigid slab, with imaginary modes and those under 50 cm⁻¹ raised to that, which understates the entropy of what is loosely bound.", "°C": [200, 300, 400], "forward": {"rev-vdW-DF2_zero_point_change_to_the_top_eV": -0.18, "rev-vdW-DF2_prefactor_over_the_top_at_300_°C_per_s": "7.6e+11", "log10_rate_constant_per_s": {"rev-vdW-DF2": [7.6, 8.4, 8.9], "r²SCAN+rVV10": [7.3, 8.1, 8.7], "optB88-vdW": [7.0, 7.9, 8.5], "RPBE": [4.0, 5.4, 6.4], "range": [3.6, 3.0, 2.5], "range_without_RPBE": [0.6, 0.5, 0.4]}}, "backward": {"rev-vdW-DF2_zero_point_change_to_the_top_eV": -0.03, "rev-vdW-DF2_prefactor_over_the_top_at_300_°C_per_s": "1.0e+13", "log10_rate_constant_per_s": {"rev-vdW-DF2": [-2.8, 0.0, 2.0], "r²SCAN+rVV10": [-4.1, -1.1, 1.1], "optB88-vdW": [-3.4, -0.5, 1.5], "RPBE": [-2.7, 0.1, 2.0], "range": [1.4, 1.2, 0.9], "range_without_RPBE": [1.3, 1.1, 0.9]}}, "from_the_gas": {"about": "Of an ideal gas that is trapped at every collision, and then either leaves or takes this step, on 15 sites a nm².", "collisions_per_site_and_s_at_10_Pa": [14000.0, 13000.0, 12000.0], "log10_chance_per_collision": {"rev-vdW-DF2": [0.0, -0.2, -0.6], "r²SCAN+rVV10": [0.0, -0.1, -0.2], "optB88-vdW": [-0.2, -0.5, -0.9], "RPBE": [-7.8, -7.1, -6.6], "range": [7.8, 7.0, 6.4], "range_without_RPBE": [0.2, 0.4, 0.7]}}}, "in_rev-vdW-DF2": {"apart": {"CH3NH2*": "N to 1 Si", "CH3NH*": "N to 1 Si and 1 Ti", "H*": "H to 1 Si"}, "along_the_path": {"before": {"eV_against_the_top_on_the_structures_mesh": -0.54, "parting_N5–H6_Å": 1.03, "bonded": "N to 1 Si"}, "top": {"eV_against_the_top_on_the_structures_mesh": 0.0, "parting_N5–H6_Å": 1.34, "bonded": "N to 1 Si and 1 Ti; H to 1 Ti"}, "after": {"eV_against_the_top_on_the_structures_mesh": -1.12, "parting_N5–H6_Å": 2.66, "bonded": "N to 1 Si and 1 Ti; H to 1 Si and 1 Ti"}}, "at_the_top": {"bonds_to_the_slab_Å": {"N5–Si(s)": [1.92], "N5–Ti(s)": [2.44], "H6–Ti(s)": [1.92]}, "own_bonds_Å": {"C1–H2": 1.1, "C1–H3": 1.1, "C1–H4": 1.1, "C1–N5": 1.49, "N5–H6": 1.34, "N5–H7": 1.04}, "bader_charge_e": -0.43, "bader_charges_e": {"C1": 0.28, "H2": 0.03, "H3": 0.03, "H4": 0.05, "N5": -1.28, "H6": 0.08, "H7": 0.38}, "work_function_eV": {"clean": 4.95, "with_it": 4.35}, "d_band_centre_of_the_bonded_atoms_when_clean_eV": 1.01, "largest_move_of_a_slab_atom_Å": 0.24, "wavenumbers_cm-1": "1184i 101 140 182 261 307 450 710 977 1037 1101 1158 1304 1400 1434 1439 1513 2946 3020 3042 3151", "structure_Å": "C1 0.00 0.00 2.08; H2 -0.52 -0.76 2.67; H3 0.78 0.47 2.69; H4 -0.72 0.76 1.75; N5 0.62 -0.63 0.88; H6 1.77 -0.01 0.61; H7 1.17 -1.47 1.17; Ti(s) 1.21 0.64 -1.11; Si(s) -0.50 -1.39 -0.49"}}, "notes": ["No barrier was sought between the gas and its adsorbed state."], "run_times": ["a search for a fragment's poses with the learned potential PET-MAD (97 atoms): 359 s on 16 vCPUs (Intel Xeon).", "a search for a step's saddles with the learned potential PET-MAD (97 atoms): 867 s on 16 vCPUs (Intel Xeon).", "rev-vdW-DF2 search for a saddle and its ends in our DFT code, with the learned potential PET-MAD choosing the steps (97 atoms): 1,326 s on 16 vCPUs (Intel Xeon).", "rev-vdW-DF2 relaxation of a slab in our DFT code (90 atoms): 52 s on 16 vCPUs (Intel Xeon).", "rev-vdW-DF2 single point on a slab in our DFT code, with a search for lower electronic states, 3 runs (90 to 97 atoms): 31 to 295 s each on 16 vCPUs (AMD EPYC, Intel Xeon).", "r²SCAN+rVV10 single point on a slab in our DFT code, with a search for lower electronic states, 2 runs (90 to 97 atoms): 119 to 174 s each on 16 vCPUs (AMD EPYC).", "optB88-vdW single point on a slab in our DFT code, with a search for lower electronic states, 2 runs (90 to 97 atoms): 33 to 122 s each on 16 vCPUs (AMD EPYC, Intel Xeon).", "RPBE single point on a slab in our DFT code, with a search for lower electronic states, 2 runs (90 to 97 atoms): 40 to 44 s each on 16 vCPUs (AMD EPYC).", "searches for saddles and their ends with a learned potential, and not DFT (97 atoms): 24 s on one shared H100.", "rev-vdW-DF2 force constants of an adsorbate by finite differences in our DFT code, 2 runs (97 atoms): 275 to 650 s each on 16 vCPUs (AMD EPYC, Intel Xeon)."]}